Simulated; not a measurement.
{"formula": "Mn2Au6In", "space_group": "C2/m", "property": "Bader charges", "method": {"name": "r²SCAN, with Bader's analysis of the density", "program": "our DFT code", "known_error": "In our tests on over 100 crystals, our DFT code's and VASP's mean charges of an element differed by 0.01 e in the median, and by about 0.3 e at most, in perchlorates, where our DFT code's match a calculation with all the electrons."}, "notes": ["A Bader charge is not an oxidation state: in a salt it's usually smaller, and in an alloy it also counts how the atoms share the space.", "Our own script averages the atoms' charges, and gives any maximum of the density on a bond between two like atoms of a non-metal or metalloid to those atoms.", "Electrons between the atoms, as in an electride, count as an atom's unless the density has a maximum there.", "The values leave out spin–orbit coupling.", "The remaining notes are on the crystal's structure and ground state.", "r²SCAN can give a metal moments that are too large, or that the real one lacks, and can choose the wrong order."], "caution": "The crystal's structure or ground state is in some doubt; see the notes after the results.", "structure": {"cell": {"a": 4.894, "b": 14.832, "c": 4.983, "beta": 118.77}, "sites": [["Mn", "4g", 0, 0.1665, 0], ["Au", "4i", 0.3279, 0, 0.1673], ["Au", "8j", 0.1613, 0.3289, 0.3233], ["In", "2c", 0, 0, 0.5]], "relaxed_in": "r²SCAN", "starting_structure": "a calculated one from the Alexandria database"}, "values": {"mean_charges_e": {"Mn": 1.04, "Au": -0.49, "In": 0.89}, "mean_basin_volumes_Å3": {"Mn": 11.4, "Au": 20.1, "In": 15.3}}, "ground_state": {"method": "r²SCAN", "program": "our DFT code", "energy_above_hull_meV_per_atom": 42, "magnetic_order": "ferromagnetic", "kind_of_order_is_decided_in_this_method": false}, "notes_on_the_results": {"notes": ["The remaining notes are on the crystal's structure and ground state.", "The magnetic order is undecided, since the lowest states are too close to rank with confidence."]}, "run_times": {"this_property": ["Our DFT code, r²SCAN single point with Bader charges (9 atoms, 600 k-points, spin-polarised): 62 s on 16 vCPUs (AMD EPYC)."]}}